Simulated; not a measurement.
{"formula": "Sr2NiMoO6", "space_group": "Fm-3m", "property": "relaxed structure and formation energy", "method": {"name": "r²SCAN+U (U = 2.4 eV on Ni and 2.7 eV on Mo)", "program": "dft", "known_error": "On oxides and halides with a U in our tests, it missed measured formation enthalpies by 0.03 eV per atom and volumes by 1% on average. Its competing phases and elements may have used one too. Put on one zero, their energies agreed within 0.13 meV per atom in nine of ten, but about one magnetic run in fifty ended in another state."}, "notes": ["The hull is built from a list of measured and predicted phases of these elements, in the same method. Most of those were relaxed by a learned potential and then loosely by DFT, which in a few left the potential's cell as it was.", "The energies of the metals with a U, and of O₂, F₂ and Cl₂, each have a shift that is fitted to measured formation enthalpies.", "The formation energy is relative to fcc Sr (ferromagnetic in r²SCAN, unlike the real metal; the moments lower that metal by about 8 meV per Sr atom), Ni's fitted energy, Mo's fitted energy and O₂'s fitted energy.", "A real form can lie above another if it is made at high pressure or temperature. DFT can also misrank two forms, as r²SCAN puts rutile above anatase, and hcp Co above bcc.", "Its gap is called direct or indirect in the zone of the magnetic cell, which is twice as large as the crystal's primitive cell and folds its bands.", "In our tests on oxides of divalent Mn or Ni, the gap in r²SCAN with a U was mostly too narrow, by up to 1.8 eV.", "r²SCAN+U can choose the wrong magnetic order, or give one to a crystal that really has none."], "caution": "Some of these results are doubtful; see the notes after them.", "values": {"formation_energy_eV_per_atom": -2.489, "energy_above_hull_meV_per_atom": 6, "band_gap_eV": 2.7, "gap_is_direct": false, "least_direct_gap_eV": 2.72, "density_g_per_cm3": 5.79, "volume_Å3_per_atom": 12.22, "magnetic_order": "antiferromagnetic", "kind_of_order_is_decided_in_this_method": true, "net_moment_μB_per_formula_unit": 0.0, "dimensions_of_bonding": 3, "is_polar": false, "nearest_neighbours_Å": {"Mo–O": 1.91, "Ni–O": 2.03, "Sr–O": 2.79}, "neighbours": {"Sr": "12 O at 2.79 Å [SrO₁₂ cuboctahedron]", "Ni": "6 O at 2.03 Å [NiO₆ octahedron]", "Mo": "6 O at 1.91 Å [MoO₆ octahedron]", "O": "1 Mo at 1.91 Å, 1 Ni at 2.03 Å (Mo–O–Ni 180°) and 4 Sr at 2.79 Å"}, "shortest_distances_of_other_pairs_Å": {"Sr–Ni": 3.41, "Sr–Mo": 3.41, "Sr–Sr": 3.94, "Ni–Mo": 3.94}, "lowest_mixture_of_other_formulas": [{"formula": "Sr3MoO6", "space_group": "P1", "share_of_atoms": 0.5, "formation_energy_eV_per_atom": -2.848, "structure_is_by_analogy": true}, {"formula": "SrMoO4", "space_group": "I4_1/a", "share_of_atoms": 0.3, "formation_energy_eV_per_atom": -2.678, "structure_is_from": "the Materials Project"}, {"formula": "NiO", "space_group": "Fm-3m", "share_of_atoms": 0.2, "formation_energy_eV_per_atom": -1.234, "structure_is_from": "the Materials Project"}], "energy_above_that_mixture_meV_per_atom": -15}, "measured": ["Measured at an unlisted temperature, in space group I4/m: a = 5.549 Å and c = 7.896 Å (Martínez-Lope et al., European Journal of Inorganic Chemistry, page 2839, 2003; COD 4031530). The relaxed volume is 0.6% larger. The relaxed crystal is more symmetric than the measured one: its cell's shape differs by strains of up to 0.4%, and its atoms are displaced by up to 0.20 Å.", "The measured enthalpy of formation is −2.506 eV per atom, at 298 K, by drop solution calorimetry, for the crystal whose published structure has space group I4/m (Sereda et al., Physical Chemistry Chemical Physics, 2018).", "The measured magnetic order of its Ni atoms is antiferromagnetic, k = (1/2, 0, 1/2), by neutron diffraction, on a powder, at low temperature, for the crystal whose published structure has space group I4/m (Martínez‐Lope et al., European Journal of Inorganic Chemistry, 2003).", "The measured ordered moment of its Ni atoms is 1.88 μB, at 20 K, by neutron diffraction, on a powder, for the crystal whose published structure has space group I4/m (Eriksson et al., Ferroelectrics, 2006).", "The measured Néel temperature of its Ni atoms is 81.2 K, by neutron diffraction, on a powder, for the crystal whose published structure has space group I4/m (Martínez‐Lope et al., European Journal of Inorganic Chemistry, 2003).", "The measured heat capacity is 20.23 J/(K·mol of atoms), at 298.15 K, by relaxation and adiabatic calorimetry, for the crystal whose published structure has space group I4/m (Sereda et al., Physical Chemistry Chemical Physics, 2018).", "The measured standard entropy is 23.13 J/(K·mol of atoms), at 298.15 K, by relaxation and adiabatic calorimetry, for the crystal whose published structure has space group I4/m (Sereda et al., Physical Chemistry Chemical Physics, 2018).", "A measured enthalpy of formation is usually for about 298 K, and from the elements in their standard states. It includes zero-point motion and the heat that the compound and its elements take up from 0 K, which a calculated formation energy leaves out.", "A real order can be non-collinear, or repeat over a longer distance than any of the few arrangements that are calculated.", "An ordered moment that is measured by neutrons includes the orbital part, and in an antiferromagnet is lowered by zero-point fluctuations of the spins, while a calculated one is the spin within a sphere.", "Measured on Sr2NiMoO6 (I4/m): band gap 2.1 eV (nanostructure, optical absorption).", "Measured on Sr2NiMoO6 (I4/m): formation enthalpy -2.506 eV/atom (powder, 298.15 K, drop solution calorimetry).", "Measured on Sr2NiMoO6 (I4/m): formation enthalpy -2418 kJ/mol (powder, 298.15 K, drop solution calorimetry).", "Measured on Sr2NiMoO6 (I4/m): volume 12.16 Å³/atom (diffraction)."], "structure": {"cell": {"a": 7.878}, "sites": [["Sr", "8c", 0.25, 0.25, 0.25], ["Ni", "4a", 0, 0, 0], ["Mo", "4b", 0.5, 0.5, 0.5], ["O", "24e", 0.2579, 0, 0]], "relaxed_in": "r²SCAN+U (U = 2.4 eV on Ni and 2.7 eV on Mo)", "before_relaxation": {"source": "a calculated one from the Materials Project", "space_group": "Fm-3m", "cell": {"a": 7.979}, "sites": [["Sr", "8c", 0.25, 0.25, 0.25], ["Ni", "4a", 0, 0, 0], ["Mo", "4b", 0.5, 0.5, 0.5], ["O", "24e", 0.2571, 0, 0]]}}, "notes_on_the_results": {"notes": ["A learned potential took the relaxation's first steps, and DFT finished it. Its relaxation looked for no distortion of lower symmetry, except any that an order of spins or orbitals brings. A separate calculation of its harmonic phonons, in the same method, gave an imaginary mode. That may mean that the crystal would distort at 0 K, but in a metal or a magnet it can also be only an error of that calculation. These values are for the structure as given.", "Through its 12 O, Sr shares faces with 6 Sr, 4 Ni and 4 Mo, and corners with 12 Sr. Through its 6 O, Ni shares faces with 8 Sr, and corners with 6 Mo. Through its 6 O, Mo shares faces with 8 Sr, and corners with 6 Ni.", "The crystal lies 6 meV per atom above another structure of this formula, a measured one (COD 4031530) in space group I4/m. That structure has a formation energy of −2.495 eV per atom and 12.2 Å³ per atom, and is listed with 10 atoms in its primitive cell. On its own mesh of k-points, that structure's gap is 2.6 eV in r²SCAN+U (a full calculation may find another magnetic order, and a gap that differs by about 1 eV).", "The relaxed crystal is itself among the listed phases, one from the Materials Project, and the Materials Project or the COD lists a sample in its space group.", "Occupations of the d shells' natural orbitals, out of 1 for each spin, with U = 2.7 eV on Mo and 2.4 eV on Ni: Ni, majority 0.99 × 5 and minority 0.99 × 3, 0.15 × 2; Mo, 0.42 × 2, 0.39 × 3 in both spins."]}, "run_times": {"relaxation_and_ground_state": ["The learned potential PET-OMat, first guess at the structure, which DFT may not use (10 atoms): 11 s on 4 vCPUs (AMD EPYC).", "r²SCAN+U single point, 7 runs: from 5 s (10 atoms, 4×4×4 k-mesh, light settings) to 16 s (10 atoms, 8×8×8 k-mesh, spin-polarised) on 4 vCPUs, summing to 77 s.", "r²SCAN+U single point (20 atoms, 256 k-points, spin-polarised): 12 s on 16 vCPUs (AMD EPYC).", "r²SCAN+U relaxation (10 atoms, 4×4×4 k-mesh, spin-polarised, 4 steps): 9 s on 4 vCPUs (AMD EPYC).", "r²SCAN+U single point with band energies, 2 runs (20 atoms, 256 k-points, spin-polarised): 17 s (bands at 35 k-points) and 38 s (bands at 27 k-points) on 16 vCPUs.", "Together these used 24 vCPU-minutes."]}}